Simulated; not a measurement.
{"material": "amorphous Al₅₂Hf₄₈ oxide", "nominal_atomic_percent": {"Al": 18.98, "Hf": 17.52, "O": 63.5}, "how_its_cells_were_made": "The learned potential PET-MAD-S 1.6 cooled 6 melts of about 100 atoms (starting temperature 4000 to 4400 K) at 88 to 97 K/ps, with its pressure corrected to DFT's, to 45% of their starting temperature, and then to 300 K in a few ps. VASP, in r²SCAN+rVV10 without spin, then relaxed each glass's atoms and volume at 0 K. Springs kept the hot anions from pairing. So fast a quench leaves more disorder than a real glass has, and the composition may really crystallise or unmix.", "cell": "Number 6 of 6. One cell's values scatter about the glass's.", "atoms_in_the_cell": {"Al": 20, "Hf": 18, "O": 66}, "structure": {"method": "A learned potential's quench, last relaxed in r²SCAN+rVV10 by our DFT code.", "cubic_cell_side_angstrom": 10.569, "positions_angstrom": {"Al": [[4.4, 8.54, 10.15], [0.43, 7.69, 5.37], [7.07, 9.1, 9.33], [1.96, 2.0, 6.86], [10.05, 7.6, 8.75], [4.19, 3.61, 9.04], [2.31, 6.33, 3.06], [0.08, 10.39, 7.69], [1.31, 9.46, 9.93], [9.12, 3.61, 0.93], [0.11, 6.51, 0.7], [3.15, 5.83, 0.18], [7.85, 3.25, 4.16], [6.43, 9.29, 3.75], [3.34, 4.98, 6.4], [8.58, 3.3, 8.91], [5.08, 1.09, 0.1], [5.37, 1.62, 2.72], [5.29, 7.02, 2.2], [0.53, 1.97, 10.14]], "Hf": [[0.67, 4.23, 4.64], [5.85, 5.93, 5.09], [3.8, 8.27, 5.04], [2.78, 7.82, 7.78], [4.78, 0.2, 7.84], [6.1, 4.21, 1.2], [0.31, 9.04, 2.37], [7.84, 0.84, 6.44], [8.68, 5.35, 6.22], [3.21, 9.83, 2.38], [0.98, 4.5, 8.43], [2.56, 2.62, 2.51], [8.27, 6.14, 2.67], [10.53, 0.65, 4.36], [7.76, 8.29, 6.37], [4.73, 2.59, 5.5], [8.08, 0.61, 1.36], [6.97, 5.99, 9.29]], "O": [[3.48, 1.22, 6.66], [2.07, 5.86, 7.4], [3.85, 1.74, 3.9], [9.56, 1.89, 0.79], [7.31, 6.06, 0.74], [9.82, 5.11, 1.43], [9.26, 4.55, 4.27], [1.97, 8.27, 5.95], [0.41, 0.35, 9.35], [5.52, 4.6, 9.68], [4.4, 4.51, 4.98], [6.26, 2.38, 4.09], [9.78, 7.21, 6.69], [8.03, 9.96, 10.5], [0.81, 8.74, 8.2], [4.12, 6.61, 6.34], [8.54, 1.89, 7.94], [2.13, 8.19, 3.19], [1.82, 6.32, 1.27], [6.9, 6.48, 6.97], [10.45, 4.38, 6.64], [2.75, 4.46, 9.72], [1.7, 9.78, 1.02], [3.04, 9.49, 9.24], [4.09, 6.77, 3.63], [4.52, 3.22, 1.94], [5.43, 10.13, 9.84], [7.1, 4.25, 5.52], [6.78, 7.94, 2.62], [1.71, 2.29, 0.81], [10.43, 9.08, 4.47], [6.4, 1.9, 0.95], [8.3, 7.81, 8.77], [10.18, 3.49, 9.69], [4.29, 3.83, 7.34], [4.47, 1.88, 9.27], [9.16, 9.89, 7.0], [2.18, 3.52, 5.93], [4.59, 5.76, 1.17], [9.55, 10.53, 2.62], [6.57, 0.17, 2.69], [0.11, 6.06, 9.44], [8.31, 4.85, 8.17], [1.64, 0.16, 3.34], [0.73, 0.82, 6.36], [5.9, 7.73, 9.53], [1.52, 2.52, 8.46], [4.35, 8.42, 1.33], [2.17, 4.5, 3.16], [7.56, 9.84, 5.03], [4.14, 9.1, 6.95], [0.72, 2.45, 3.74], [7.74, 3.74, 10.37], [1.01, 6.26, 4.45], [5.96, 1.44, 6.71], [4.58, 9.68, 3.88], [8.81, 1.84, 4.9], [6.29, 5.5, 3.06], [4.1, 0.81, 1.51], [0.06, 8.23, 10.53], [3.36, 7.11, 9.59], [7.9, 3.66, 2.36], [5.92, 8.03, 5.14], [6.72, 9.74, 7.65], [8.12, 6.78, 4.74], [9.82, 7.38, 2.21]]}}, "density": {"method": "The volume that VASP's r²SCAN+rVV10 gave after the learned potential's quench.", "known_error": "It was 4% from the measured density (root mean square) in 45 oxide glasses and dense films.", "g_per_cm3": 6.76}, "thermal_conductivity": {"method": "Calculated by the harmonic theory of Allen and Feldman, in r²SCAN+rVV10 without spin, by our plane-wave PAW DFT code. That relaxed the cell's atoms again at its volume, to 0.003 eV/Å, and found its force constants by perturbation theory, at 500 eV and Γ. They were interpolated to 4×4×4 wavevectors, with the long-ranged forces of the Born charges. A mode's diffusivity sums its couplings to the others by the heat flux, and we gave that sum's delta function a Gaussian's standard deviation of 1.3 meV, which is four spacings of the lower half of the modes. The modes have Bose–Einstein statistics, and the structure is frozen at every temperature. Anharmonicity, the long free paths of sound waves, any electrons' heat and a film's interfaces are left out.", "known_error": "It usually reads low, and it failed its check on films. For about 55 bulk oxide glasses at room temperature, it gave a median 0.8 of the measured value, and 0.65 to 1.1 for eight in ten. About a quarter of those were measured as diffusivities, which we multiplied by our own heat capacities. For 19 oxide and nitride films the median was 0.8 too, but that range was 0.5 to 1.6, and it predicted the changes between one laboratory's films no better than assuming none. In–Zn and In–Ga–Zn oxides read 0.45 to 0.75, and no oxide of Hf or Zr could be checked. Other temperatures are nearly unchecked, and the cold values can be much lower still, as Si₃N₄'s was at 100 K.", "at_300_k_w_per_m_k": 0.911, "along_x_y_and_z_at_300_k_w_per_m_k": [0.928, 0.918, 0.887], "by_temperature_w_per_m_k": {"100 K": 0.372, "150 K": 0.561, "200 K": 0.713, "250 K": 0.827, "300 K": 0.911, "400 K": 1.02, "500 K": 1.08, "600 K": 1.12}}, "dielectric_response": {"method": "Perturbation theory in r²SCAN+rVV10 by our DFT code, on a shifted 2×2×2 mesh, with the ions' part from the harmonic modes at Γ. One soft mode can dominate that part in a cell.", "known_error": "These weren't themselves checked against measurements. In 356 oxide cells both constants were a median 2% above those of a method in VASP, whose static constant erred by about 25% against measured oxides. That one was 1.6 to 1.8 times too high for five of nine films with much La or Zr, and only 0.4 to 0.6 of the four highest measured constants, those of Nb₂O₅, SrTa₂O₆, LaLuO₃ and a bismuth borate.", "electronic_dielectric_constant": 3.68, "static_dielectric_constant": 14.6, "mean_born_charges_e": {"Al": 2.95, "Hf": 4.79, "O": -2.2}}, "run_times": ["r²SCAN+rVV10 relaxation, perturbation theory with a field and Allen–Feldman sums in our DFT code (104 atoms): 638 s on 16 vCPUs (AMD EPYC)."]}